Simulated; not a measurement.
{"formula": "Y3RhIr2Ga2Sn", "space_group": "Amm2", "property": "electric field gradients and quadrupole couplings", "method": {"name": "r²SCAN", "program": "dft", "known_error": "These runs use's own PAW data, which differ from the ground state's."}, "notes": ["The gradients are for atoms at rest. Vzz is the tensor's principal value of largest size. A coupling is the size of eQVzz/h, for the isotope's tabulated quadrupole moment Q (Stone, IAEA, INDC(NDS)-0833, 2021). A site's number counts its element's sites in the structure's order.", "Spin–orbit coupling is left out, which can move the gradients at and beside Ir and Sn. In our tests it moved some heavy elements' by next to nothing, and Bi's in Bi₂Se₃ by over half.", "At Y1, Y2, Rh, Ga and Sn, a coarser mesh of k-points may change the gradient by up to a quarter, or by 0.04 × 10²¹ V/m² where it is small."], "caution": "Some of these results are doubtful; see the notes after them.", "structure": {"cell": {"a": 3.887, "b": 12.524, "c": 7.273}, "sites": [["Y", "2a", 0, 0, 0], ["Y", "4d", 0, 0.2089, 0.3938], ["Rh", "2a", 0, 0, 0.6106], ["Ir", "4e", 0.5, 0.1678, 0.0974], ["Ga", "4e", 0.5, 0.127, 0.7251], ["Sn", "2b", 0.5, 0, 0.3526]], "relaxed_in": "r²SCAN", "starting_structure": "a calculated one from the Open Quantum Materials Database"}, "values": {"sites": {"Y1": {"Vzz_1e21_V_per_m2": -2.31, "asymmetry": 0.87}, "Y2": {"Vzz_1e21_V_per_m2": -4.41, "asymmetry": 0.45}, "Rh": {"Vzz_1e21_V_per_m2": 5.09, "asymmetry": 0.82}, "Ir": {"Vzz_1e21_V_per_m2": 32.5, "asymmetry": 0.19, "Vzz_axis": "along a", "isotope": "191Ir", "quadrupole_coupling_size_MHz": 641, "highest_NQR_line_MHz": 322}, "Ga": {"Vzz_1e21_V_per_m2": 1.82, "asymmetry": 0.39, "isotope": "69Ga", "quadrupole_coupling_size_MHz": 7.54, "highest_NQR_line_MHz": 3.86}, "Sn": {"Vzz_1e21_V_per_m2": -0.73, "asymmetry": 0.49}}}, "ground_state": {"method": "r²SCAN", "program": "dft", "energy_above_hull_meV_per_atom": 41, "magnetic_order": "none"}, "notes_on_the_results": {"notes": ["By Löwdin's projections in the DFT code, Ir's d orbitals hold 8.21 electrons, and dxy + dx²−y² − (dxz + dyz)/2 − dz² is −0.05, with z along the axis of Vzz. These counts move charge from anions to cations, so they compare only between sites with like neighbours, and to about 0.03 electron. A positive imbalance makes Vzz more positive, but uneven p orbitals, which aren't counted, often outweigh it.", "The gradient at Ir is less sure than the known error says.", "Where the asymmetry is near 1, Vzz's sign and axis say little."]}, "run_times": {"this_property": ["r²SCAN single point with electric field gradients (9 atoms, 2,304 k-points): 4.3 min on 4 vCPUs (Intel Xeon).", "r²SCAN single point with electric field gradients on a coarser k-mesh as a check (9 atoms, 1,092 k-points): 2.2 min on 4 vCPUs (Intel Xeon).", "r²SCAN single point (9 atoms, 528 k-points): 59 s on 4 vCPUs (AMD EPYC).", "Together these used 30 vCPU-minutes."]}}